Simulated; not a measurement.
{"material": "NiAl(110) on NiSi₂(110) (fluorite structure)", "family": "metal films on silicides and a germanide", "design": {"metal": "NiAl(110)", "substrate": "NiSi2(110)"}, "interface": "NiAl(110) on NiSi₂(110) (fluorite structure)", "metal_structure": "caesium chloride", "model": "A clean film on a clean face, at 0 K. It is strained to a common cell with at least six of its atoms to a layer, and never to a smaller one or a multiple of that, even where the two lattices match, so it usually meets the face at many different sites. The work of adhesion is the work to part them, or twice the metal's surface energy if that is less. The contact angle follows from it by the Young–Dupré equation.", "method": "r²SCAN+rVV10 with PAW at 450 eV, in the DFT code. The learned potential PET-MAD searched for the face's reconstruction and the film's placing, and DFT relaxed the lowest that it found, with the ceramic's lower half held and the film's outer layers rigid. There is no dipole correction. Each material's crystal and surface energy, and an insulator's band edges, were calculated once beforehand, and aren't among this design's timed runs.", "check_against_measurements": {"summary": "No measurement of wetting was found for these crystals, so the values are unchecked. On insulating oxides and halides, the same method's changes were 0.73 J/m² off, against 0.84 for predicting none.", "properties": {}}, "warnings": ["The film is perfectly ordered, and none of its elements is let gather at a face. Its contact angle is only formal."], "work_of_adhesion_J_per_m2": 2.67, "work_to_part_J_per_m2": 2.67, "work_to_part_before_sides_relax_J_per_m2": 3.15, "work_to_part_by_PET_MAD_J_per_m2": 2.1, "given_back_as_sides_relax_J_per_m2": {"film": 0.29, "ceramic": 0.18}, "contact_angle_degrees": 70, "metal_surface_energy_J_per_m2": 2.0, "ceramic_surface_energy_mean_of_both_faces_J_per_m2": 1.48, "first_layer_above_highest_ceramic_atom_angstrom": 1.97, "first_layer_to_nearest_ceramic_atom": {"Al–Ni": {"least_angstrom": 2.42, "mean_angstrom": 2.89, "film_atoms": 9, "film_atoms_near_the_least": 4, "near_means_within_angstrom": 0.35}, "Al–Si": {"least_angstrom": 2.43, "mean_angstrom": 2.62, "film_atoms": 9, "film_atoms_near_the_least": 8, "near_means_within_angstrom": 0.35}, "Ni–Ni": {"least_angstrom": 2.45, "mean_angstrom": 2.82, "film_atoms": 9, "film_atoms_near_the_least": 7, "near_means_within_angstrom": 0.35}, "Ni–Si": {"least_angstrom": 2.24, "mean_angstrom": 2.43, "film_atoms": 9, "film_atoms_near_the_least": 8, "near_means_within_angstrom": 0.35}}, "in_the_top_angstrom_of_a_cell_of_the_bare_face": "2 Si and 1 Ni", "area_angstrom2": 102.2, "film_principal_strains": [0.0454, -0.0592], "angle_as_laid_between_film_shortest_in_plane_bond_and_face_shortest_repeat_degrees": 6.7, "k_mesh": [3, 3, 1], "crystals": ["NiSi₂ is indexed in Fm-3m, with a = 5.376 Å, as DFT relaxed it. It started from the Crystallography Open Database's entry 1537763, which PET-MAD relaxed first.", "NiAl is indexed in Pm-3m, with a = 2.857 Å, as DFT relaxed it. It started from the Crystallography Open Database's entry 9008802, which PET-MAD relaxed first."], "structure_relaxed_by_PET_MAD": {"cell_angstrom": [[-7.603, 5.376, 0.0], [-3.802, -10.752, 0.0], [0.0, 0.0, 26.947]], "elements": ["Ni", "Ni", "Ni", "Ni", "Ni", "Si", "Si", "Si", "Si", "Si", "Si", "Si", "Si", "Si", "Si", "Ni", "Ni", "Ni", "Ni", "Ni", "Si", "Si", "Si", "Si", "Si", "Si", "Si", "Si", "Si", "Si", "Ni", "Ni", "Ni", "Ni", "Ni", "Si", "Si", "Si", "Si", "Si", "Si", "Si", "Si", "Si", "Si", "Ni", "Ni", "Ni", "Ni", "Ni", "Si", "Si", "Si", "Si", "Si", "Si", "Si", "Si", "Si", "Si", "Ni", "Ni", "Ni", "Ni", "Ni", "Si", "Si", "Si", "Si", "Si", "Si", "Si", "Si", "Si", "Si", "Al", "Al", "Al", "Al", "Al", "Al", "Al", "Al", "Al", "Ni", "Ni", "Ni", "Ni", "Ni", "Ni", "Ni", "Ni", "Ni", "Al", "Al", "Al", "Al", "Al", "Al", "Al", "Al", "Al", "Ni", "Ni", "Ni", "Ni", "Ni", "Ni", "Ni", "Ni", "Ni", "Al", "Al", "Al", "Al", "Al", "Al", "Al", "Al", "Al", "Ni", "Ni", "Ni", "Ni", "Ni", "Ni", "Ni", "Ni", "Ni", "Al", "Al", "Al", "Al", "Al", "Al", "Al", "Al", "Al", "Ni", "Ni", "Ni", "Ni", "Ni", "Ni", "Ni", "Ni", "Ni"], "positions_angstrom": [[-5.705, -2.689, 5.594], [-5.705, 2.687, 5.594], [-1.903, -2.689, 5.594], [-5.705, -8.065, 5.594], [-9.506, -2.689, 5.594], [-7.606, -4.118, 5.5], [-7.606, 1.258, 5.5], [-3.804, -4.118, 5.5], [-3.804, 1.258, 5.5], [-3.804, -9.494, 5.5], [-7.606, -1.26, 5.5], [-7.606, 4.116, 5.5], [-3.804, -1.26, 5.5], [-7.606, -6.637, 5.5], [-3.804, -6.637, 5.5], [-7.602, -5.376, 7.509], [-7.602, -0.0, 7.509], [-3.801, -5.376, 7.509], [-3.801, -0.0, 7.509], [-11.404, -5.376, 7.509], [-5.702, -1.345, 7.402], [-5.702, 4.031, 7.402], [-1.9, -1.345, 7.402], [-5.702, -6.722, 7.402], [-9.504, -1.345, 7.402], [-5.702, -4.031, 7.402], [-5.702, 1.345, 7.402], [-1.901, -4.031, 7.402], [-5.702, -9.408, 7.402], [-9.504, -4.031, 7.402], [-5.702, -2.688, 9.35], [-5.702, 2.688, 9.35], [-1.901, -2.688, 9.35], [-5.702, -8.064, 9.35], [-9.504, -2.688, 9.35], [-7.603, -4.032, 9.35], [-7.603, 1.344, 9.35], [-3.802, -4.032, 9.35], [-3.802, 1.344, 9.35], [-3.802, -9.408, 9.35], [-7.603, -1.344, 9.35], [-7.603, 4.032, 9.35], [-3.802, -1.344, 9.35], [-7.603, -6.72, 9.35], [-3.802, -6.72, 9.35], [-7.615, -5.418, 11.257], [-7.608, -0.003, 11.267], [-3.789, -5.329, 11.257], [-3.803, 0.001, 11.226], [-0.004, -0.0, 11.258], [-5.71, -1.369, 11.254], [-5.704, 3.988, 11.294], [-1.904, -1.322, 11.239], [-5.685, -6.684, 11.253], [-9.512, -1.321, 11.211], [-5.719, -4.061, 11.258], [-5.703, 1.323, 11.246], [-1.895, -3.984, 11.297], [-5.699, -9.377, 11.25], [-9.5, -4.068, 11.202], [-5.722, -2.785, 13.109], [-5.675, 2.585, 13.119], [-1.919, -2.57, 13.118], [-5.686, -7.946, 13.103], [-9.516, -2.71, 12.947], [-7.702, -4.066, 13.143], [-7.657, 1.339, 13.191], [-3.702, -4.098, 13.293], [-3.632, 1.338, 13.108], [-3.869, -9.327, 13.096], [-7.577, -1.44, 13.102], [-7.538, 4.046, 13.178], [-3.962, -1.344, 13.107], [-7.692, -6.642, 13.301], [-3.691, -6.681, 13.138], [-4.492, 1.181, 15.387], [-6.938, -2.953, 15.385], [-3.068, -1.113, 15.373], [-5.686, -5.342, 15.333], [-1.876, -3.587, 15.327], [-9.495, -7.109, 15.319], [-4.431, -7.739, 15.385], [-8.206, -0.535, 15.339], [-10.739, -4.765, 15.331], [-6.881, 1.518, 15.301], [-9.467, -2.643, 15.381], [-5.606, -0.993, 14.983], [-8.14, -5.07, 15.16], [-4.459, -3.304, 15.329], [-0.683, -1.458, 15.294], [-6.902, -7.383, 15.338], [-3.241, -5.625, 15.138], [-5.737, -9.711, 14.971], [-6.311, 0.298, 17.328], [-8.838, -3.863, 17.357], [-5.051, -2.045, 17.334], [-7.59, -6.245, 17.367], [-3.775, -4.442, 17.363], [-7.582, 2.724, 17.358], [-6.313, -8.642, 17.337], [-2.527, -6.82, 17.355], [-5.052, -10.984, 17.32], [-8.866, -8.338, 17.35], [-7.611, -1.762, 17.378], [-3.779, 0.031, 17.435], [-6.313, -4.152, 17.398], [-2.498, -2.348, 17.349], [-10.116, -5.937, 17.365], [-5.052, -6.537, 17.397], [-8.845, 0.63, 17.372], [-3.757, -8.925, 17.377], [-4.413, 1.228, 19.426], [-6.948, -2.953, 19.426], [-3.146, -1.161, 19.426], [-5.68, -5.342, 19.426], [-1.879, -3.55, 19.426], [-9.482, -7.135, 19.426], [-4.413, -7.732, 19.426], [-8.215, -0.564, 19.426], [-10.749, -4.745, 19.426], [-6.948, 1.527, 19.426], [-9.482, -2.654, 19.426], [-5.68, -0.862, 19.426], [-8.215, -5.044, 19.426], [-4.413, -3.252, 19.426], [-0.612, -1.46, 19.426], [-6.948, -7.433, 19.426], [-3.146, -5.641, 19.426], [-5.68, -9.823, 19.426], [-6.314, 0.332, 21.447], [-8.848, -3.849, 21.447], [-5.047, -2.057, 21.447], [-7.581, -6.239, 21.447], [-3.78, -4.446, 21.447], [-7.581, 2.722, 21.447], [-6.314, -8.628, 21.447], [-2.512, -6.836, 21.447], [-5.047, -11.018, 21.447], [-8.848, -8.329, 21.447], [-7.581, -1.758, 21.447], [-3.78, 0.034, 21.447], [-6.314, -4.148, 21.447], [-2.512, -2.356, 21.447], [-10.116, -5.94, 21.447], [-5.047, -6.537, 21.447], [-8.848, 0.631, 21.447], [-3.78, -8.927, 21.447]]}, "structure_relaxed_by_DFT": {"cell_angstrom": [[-7.603, 5.376, 0.0], [-3.802, -10.752, 0.0], [0.0, 0.0, 26.947]], "elements": ["Ni", "Ni", "Ni", "Ni", "Ni", "Si", "Si", "Si", "Si", "Si", "Si", "Si", "Si", "Si", "Si", "Ni", "Ni", "Ni", "Ni", "Ni", "Si", "Si", "Si", "Si", "Si", "Si", "Si", "Si", "Si", "Si", "Ni", "Ni", "Ni", "Ni", "Ni", "Si", "Si", "Si", "Si", "Si", "Si", "Si", "Si", "Si", "Si", "Ni", "Ni", "Ni", "Ni", "Ni", "Si", "Si", "Si", "Si", "Si", "Si", "Si", "Si", "Si", "Si", "Ni", "Ni", "Ni", "Ni", "Ni", "Si", "Si", "Si", "Si", "Si", "Si", "Si", "Si", "Si", "Si", "Al", "Al", "Al", "Al", "Al", "Al", "Al", "Al", "Al", "Ni", "Ni", "Ni", "Ni", "Ni", "Ni", "Ni", "Ni", "Ni", "Al", "Al", "Al", "Al", "Al", "Al", "Al", "Al", "Al", "Ni", "Ni", "Ni", "Ni", "Ni", "Ni", "Ni", "Ni", "Ni", "Al", "Al", "Al", "Al", "Al", "Al", "Al", "Al", "Al", "Ni", "Ni", "Ni", "Ni", "Ni", "Ni", "Ni", "Ni", "Ni", "Al", "Al", "Al", "Al", "Al", "Al", "Al", "Al", "Al", "Ni", "Ni", "Ni", "Ni", "Ni", "Ni", "Ni", "Ni", "Ni"], "positions_angstrom": [[-5.705, -2.689, 5.594], [-5.705, 2.687, 5.594], [-1.903, -2.689, 5.594], [-5.705, -8.065, 5.594], [-9.506, -2.689, 5.594], [-7.606, -4.118, 5.5], [-7.606, 1.258, 5.5], [-3.804, -4.118, 5.5], [-3.804, 1.258, 5.5], [-3.804, -9.494, 5.5], [-7.606, -1.26, 5.5], [-7.606, 4.116, 5.5], [-3.804, -1.26, 5.5], [-7.606, -6.637, 5.5], [-3.804, -6.637, 5.5], [-7.602, -5.376, 7.509], [-7.602, -0.0, 7.509], [-3.801, -5.376, 7.509], [-3.801, -0.0, 7.509], [-11.404, -5.376, 7.509], [-5.702, -1.345, 7.402], [-5.702, 4.031, 7.402], [-1.9, -1.345, 7.402], [-5.702, -6.722, 7.402], [-9.504, -1.345, 7.402], [-5.702, -4.031, 7.402], [-5.702, 1.345, 7.402], [-1.901, -4.031, 7.402], [-5.702, -9.408, 7.402], [-9.504, -4.031, 7.402], [-5.702, -2.688, 9.35], [-5.702, 2.688, 9.35], [-1.901, -2.688, 9.35], [-5.702, -8.064, 9.35], [-9.504, -2.688, 9.35], [-7.603, -4.032, 9.35], [-7.603, 1.344, 9.35], [-3.802, -4.032, 9.35], [-3.802, 1.344, 9.35], [-3.802, -9.408, 9.35], [-7.603, -1.344, 9.35], [-7.603, 4.032, 9.35], [-3.802, -1.344, 9.35], [-7.603, -6.72, 9.35], [-3.802, -6.72, 9.35], [-7.618, -5.426, 11.243], [-7.608, -0.002, 11.257], [-3.785, -5.323, 11.243], [-3.8, 0.001, 11.223], [0.002, 0.002, 11.255], [-5.706, -1.376, 11.249], [-5.703, 3.984, 11.284], [-1.904, -1.315, 11.216], [-5.686, -6.676, 11.235], [-9.516, -1.313, 11.19], [-5.717, -4.07, 11.239], [-5.7, 1.315, 11.221], [-1.897, -3.981, 11.285], [-5.699, -9.371, 11.248], [-9.494, -4.068, 11.185], [-5.729, -2.808, 13.088], [-5.666, 2.568, 13.096], [-1.93, -2.561, 13.093], [-5.676, -7.927, 13.087], [-9.51, -2.697, 12.924], [-7.712, -4.071, 13.12], [-7.665, 1.349, 13.149], [-3.701, -4.099, 13.275], [-3.622, 1.364, 13.084], [-3.858, -9.317, 13.075], [-7.569, -1.438, 13.077], [-7.537, 4.023, 13.142], [-3.977, -1.358, 13.093], [-7.697, -6.642, 13.28], [-3.685, -6.67, 13.121], [-4.514, 1.176, 15.34], [-6.938, -2.956, 15.34], [-3.057, -1.121, 15.338], [-5.691, -5.346, 15.296], [-1.882, -3.595, 15.284], [-9.5, -7.111, 15.277], [-4.447, -7.748, 15.341], [-8.212, -0.553, 15.299], [-10.757, -4.764, 15.298], [-6.905, 1.514, 15.26], [-9.487, -2.655, 15.372], [-5.586, -1.006, 14.984], [-8.144, -5.07, 15.144], [-4.459, -3.317, 15.295], [-0.671, -1.462, 15.258], [-6.913, -7.379, 15.307], [-3.246, -5.637, 15.136], [-5.785, -9.704, 14.974], [-6.322, 0.291, 17.271], [-8.842, -3.872, 17.31], [-5.055, -2.052, 17.284], [-7.595, -6.251, 17.321], [-3.774, -4.443, 17.317], [-7.584, 2.719, 17.308], [-6.313, -8.644, 17.286], [-2.527, -6.818, 17.31], [-5.043, -10.986, 17.27], [-8.864, -8.341, 17.309], [-7.626, -1.773, 17.328], [-3.783, 0.029, 17.37], [-6.322, -4.162, 17.339], [-2.503, -2.352, 17.31], [-10.111, -5.944, 17.31], [-5.05, -6.532, 17.336], [-8.854, 0.629, 17.315], [-3.742, -8.921, 17.329], [-4.412, 1.227, 19.372], [-6.946, -2.954, 19.372], [-3.144, -1.162, 19.372], [-5.679, -5.344, 19.372], [-1.877, -3.552, 19.372], [-9.48, -7.136, 19.372], [-4.412, -7.733, 19.372], [-8.213, -0.565, 19.372], [-10.748, -4.746, 19.372], [-6.946, 1.526, 19.372], [-9.48, -2.656, 19.372], [-5.679, -0.864, 19.372], [-8.213, -5.045, 19.372], [-4.412, -3.253, 19.372], [-0.61, -1.461, 19.372], [-6.946, -7.434, 19.372], [-3.144, -5.642, 19.372], [-5.679, -9.824, 19.372], [-6.312, 0.331, 21.392], [-8.847, -3.85, 21.392], [-5.045, -2.058, 21.392], [-7.58, -6.24, 21.392], [-3.778, -4.448, 21.392], [-7.58, 2.721, 21.392], [-6.312, -8.629, 21.392], [-2.511, -6.837, 21.392], [-5.045, -11.019, 21.392], [-8.847, -8.33, 21.392], [-7.58, -1.76, 21.392], [-3.778, 0.033, 21.392], [-6.312, -4.149, 21.392], [-2.511, -2.357, 21.392], [-10.114, -5.941, 21.392], [-5.045, -6.538, 21.392], [-8.847, 0.63, 21.392], [-3.778, -8.928, 21.392]]}, "run_times": ["search of a film's placings with PET-MAD (147 atoms): 104 s on 16 vCPUs (AMD EPYC).", "r²SCAN+rVV10 relaxation of a slab, 5 runs (72 to 147 atoms): 44 to 404 s each on 16 vCPUs (AMD EPYC, Intel Xeon)."]}